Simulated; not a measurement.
{"formula": "Pu2NiSb4", "space_group": "P-4m2", "property": "Mössbauer parameters", "of": {"nucleus": "121Sb"}, "method": {"name": "r²SCAN+rVV10", "program": "dft", "known_error": "In our tests its isomer shifts missed 16 measured ones by 0.5 mm/s on average, and its quadrupole couplings missed 83 measured ones of various elements, three of them Sb's, by 10% in the median."}, "notes": ["The parameters are for atoms at rest. Velocities are for the γ ray of 37.13 keV. The coupling is eQVzz, for the ground level's tabulated quadrupole moment Q of −543 mb (Stone, IAEA, INDC(NDS)-0833, 2021). A site's number counts its element's sites in the structure's order.", "The hyperfine field rests on the calculated magnetic order, leaves out its orbital and dipolar parts, and isn't given as a value. At Sb in Pd₂MnSb it was 15% too large (Phys. Rev. C 13, OSTI 7362589).", "The isomer shift is against InSb, from the density at the nucleus by a straight line that is fitted to the measured shifts of 16 sites. In our tests that line put InSb itself at +0.47 mm/s, and not at zero. How well it ranks similar crystals hasn't been tested.", "Spin–orbit coupling is left out, which can move the gradients at and beside Pu and Sb. In our tests it moved some heavy elements' by next to nothing, and Bi's in Bi₂Se₃ by over half.", "The gradients are those of the magnetic state, whose order, uneven filling of the orbitals or slight distortion can give a site a gradient or an asymmetry that the structure's symmetry forbids.", "The remaining notes are on the crystal's structure and ground state.", "A partly filled 5f shell has several states in r²SCAN, and a calculation can end in one that is up to 0.1 eV per atom above the lowest, with another gap and another ranking of the magnetic orders. In our tests, r²SCAN's volumes for metals with moments on plutonium ran from 6% too small to 10% too large.", "The ground state's moments on plutonium are the spins alone, without the orbital moments that spin–orbit coupling brings. The real moments on plutonium, and their order, may be quite different, and in many such metals they vanish.", "DFT can miss strong correlation in the 5f bands of plutonium, so the real states at the Fermi level may be quite different.", "r²SCAN+rVV10 can give a metal moments that are too large, or that the real one lacks, and can choose the wrong order."], "caution": "The crystal's structure or ground state is in some doubt; see the notes after the results.", "values": {"sites": {"Sb1": {"isomer_shift_mm_per_s": -0.75, "quadrupole_coupling_mm_per_s": 15.81, "Vzz_1e21_V_per_m2": -36.1, "asymmetry": 0.01, "Vzz_axis": "along c", "contact_hyperfine_field_T": null}, "Sb2": {"isomer_shift_mm_per_s": -1.14, "quadrupole_coupling_mm_per_s": 16.93, "Vzz_1e21_V_per_m2": -38.6, "asymmetry": 0.0, "Vzz_axis": "along c", "contact_hyperfine_field_T": null}, "Sb3": {"isomer_shift_mm_per_s": 1.04, "quadrupole_coupling_mm_per_s": -5.52, "Vzz_1e21_V_per_m2": 12.6, "asymmetry": 0.07, "Vzz_axis": "along c", "contact_hyperfine_field_T": null}}, "mean_isomer_shift_mm_per_s": 0.05}, "structure": {"cell": {"a": 4.32, "c": 9.26}, "sites": [["Pu", "2g", 0, 0.5, 0.2293], ["Ni", "1a", 0, 0, 0], ["Sb", "1c", 0.5, 0.5, 0.5], ["Sb", "1d", 0, 0, 0.5], ["Sb", "2g", 0, 0.5, 0.8631]], "relaxed_in": "r²SCAN+rVV10", "starting_structure": "a guess, made by putting other elements into another crystal's structure, and relaxing or resizing it with learned potentials"}, "ground_state": {"method": "r²SCAN+rVV10", "program": "dft", "energy_above_hull_meV_per_atom": 0, "magnetic_order": "antiferromagnetic"}, "notes_on_the_results": {"notes": ["At Sb1 the calculation gives a contact hyperfine field of zero.", "At Sb2 the calculation gives a contact hyperfine field of zero.", "At Sb3 the calculation gives a contact hyperfine field of size 2.7 T.", "By Löwdin's projections, Sb1's valence shell holds 1.55 s and 3.25 p electrons, of which the p orbital along the axis of Vzz holds 1.29 electrons, and the two across it 0.98 each on average; Sb2's valence shell holds 1.57 s and 3.19 p electrons, of which the p orbital along the axis of Vzz holds 1.29 electrons, and the two across it 0.95 each on average; Sb3's valence shell holds 1.44 s and 3.47 p electrons, of which the p orbital along the axis of Vzz holds 1.09 electrons, and the two across it 1.19 each on average. These counts move charge from anions to cations, so they compare only between sites with like neighbours, and to about 0.03 electron. In our tests such counts followed large changes of a gradient, but not always those of about 10%. In a few test crystals an s electron was worth about −19 mm/s of shift, and a p electron +1.", "The remaining notes are on the crystal's structure and ground state.", "Spin–orbit coupling takes the ground state's density of states at the Fermi level from 0.52 to 0.72 per eV per atom. So large a change may come from a sharp peak, and is then unreliable."]}, "run_times": {"this_property": ["r²SCAN+rVV10 single point with electric field gradients, 2 runs (14 atoms, spin-polarised): 85 s (280 k-points) and 3.3 min (560 k-points) on 16 vCPUs (Intel Xeon).", "r²SCAN+rVV10 single point (14 atoms, 280 k-points, spin-polarised): 1.9 min on 16 vCPUs (Intel Xeon).", "Together these used 1.8 vCPU-hours."]}}